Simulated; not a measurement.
{"formula": "BiScO4", "space_group": "Cmmm", "property": "doping limits", "method": {"name": "r²SCAN supercells of the charged native defects, at one k-point, corrected for their size, and set against HSE06's band edges", "program": "VASP 6.6.1, with our DFT code for the band edges and the permittivity, and pydefect 0.10.1 for the correction", "known_error": "Where two crystals' limits differed by 0.75 eV or more, the one with the lower value had reached the higher measured carrier density in 26 of 26 p-type pairs, mostly against three oxides, and 36 of 47 n-type ones, and in wide gaps the limits can be too hopeful by 0.7 eV or more."}, "notes": ["The limits are from vacancies of Bi, Sc and O; interstitial Bi, Sc and O; the antisites O on Sc, O on Bi, Sc on O, Bi on O, Bi on Sc and Sc on Bi. Net charges are in brackets, with any spin. With its electrons paired, each is taken at its usual charges, or, if it has none, at growing charges of both signs, up to one that is too great for it, and beyond 4 only as far as its ions' full charges lead. Unpaired electrons are tried where one of those states has a level for them. A listed state needn't be the defect's stable one anywhere in the gap, and at a high charge may include carriers that the host traps beside it. The supercell has 72 atoms, and its images lie 9.7 Å apart. There, at one mean-value k-point, away from Γ, VASP relaxed 107 defect structures with PBEsol, and then, with r²SCAN, each defect's best at each charge that it held. A relaxation stops, often at its first step in the second functional, once it is predicted to gain under 4 meV more in the first or 8 meV in the second, and that gain is counted. One that runs out of steps may have up to 50 meV left. The size correction (after Kumagai and Oba) uses a static permittivity of 16.5 to 17.6 by axis.", "A limit is the Fermi level at which the first of these native defects costs nothing, and says nothing of whether a dopant dissolves or is shallow."], "values": {"host_band_gap_eV": 1.75, "p_type_limit_above_valence_band_eV": 1.36, "n_type_limit_below_conduction_band_eV": -0.52, "growth_for_these_limits": "the only one that competing phases leave"}, "structure": {"cell": {"a": 6.735, "b": 6.992, "c": 3.282}, "sites": [["Bi", "2a", 0, 0, 0], ["Sc", "2c", 0.5, 0, 0.5], ["O", "4g", 0.3059, 0, 0], ["O", "4j", 0, 0.1952, 0.5]], "relaxed_in": "r²SCAN", "starting_structure": "a calculated one from the Alexandria database"}, "ground_state": {"method": "r²SCAN", "program": "our DFT code", "energy_above_hull_meV_per_atom": 22, "magnetic_order": "none"}, "notes_on_the_results": {"notes": ["Aligned by the mean electrostatic potential, HSE06's valence-band top lies 0.81 eV below r²SCAN's, and its conduction-band bottom 0.26 eV above r²SCAN's, whose gap is 0.67 eV with the supercell's settings. These values leave out spin–orbit coupling, which widens the ground state's gap by 0.04 eV. The chemical potentials are bounded by the crystal's competing phases, calculated in our DFT code with r²SCAN at 0 K, and by O₂ at 1000 K and 1 bar, with free energies from CODATA and the NIST-JANAF tables. Any lower form of its own formula is ignored. These energies put the crystal 20 meV per atom above its competing phases of other formulas, which is within the functional's error, so it is taken as level with them, which narrows the chemical potentials' range or fixes them.", "p-type limit: 1.36 eV, counted from the valence-band top into the gap. With the Fermi level there, Bi on Sc (2+) costs nothing. This is with chemical potentials, counted from the elements at 0 K, of −3.30 eV for Bi, −9.64 eV for Sc and 0.00 eV for O, in equilibrium with solid BiO₂ from the Materials Project and solid Sc₂O₃ from the Materials Project. By these energies the crystal can't form from O₂ at 1000 K and 1 bar (−1.10 eV for O).", "In that growth, with the Fermi level at the valence-band top, the formation energies, in the order in which the donors would pin it, are −2.71 eV for Bi on Sc (2+), −0.75 eV for Bi on Sc (+, spin 1/2), −1.23 eV for interstitial Sc (3+), −0.70 eV for the O vacancy (2+), −1.58 eV for interstitial Bi (5+), −0.85 eV for interstitial Bi (4+, spin 1/2), −1.02 eV for Sc on O (5+), −0.83 eV for Bi on O (5+), −0.42 eV for Bi on O (4+, spin 1/2), −0.24 eV for Sc on O (4+, spin 1/2), 0.14 eV for interstitial Bi (3+, spin 1), 0.40 eV for Bi on O (3+), 0.67 eV for Sc on O (3+), 0.64 eV for interstitial Sc (2+, spin 1/2), 0.50 eV for the O vacancy (+, spin 1/2), 1.38 eV for interstitial Bi (2+, spin 1/2), 1.90 eV for Bi on O (2+, spin 1/2), 2.07 eV for Sc on O (2+, spin 1/2), 3.90 eV for O on Sc (2+, spin 1/2), 3.32 eV for Sc on O (+), 3.36 eV for Bi on O (+), 4.50 eV for O on Sc (+, spin 1) and 5.27 eV for O on Bi (+, spin 1). Bi on Sc (2+) has 6 O at 2.09 to 2.12 Å, where Sc had 6 O at 2.10 to 2.13 Å.", "n-type limit: −0.52 eV, counted from the conduction-band bottom into the gap, and so inside the band. Only with the Fermi level there would Sc on Bi (2−) cost nothing. This is in the same growth.", "In that growth, with the Fermi level at the conduction-band bottom, the formation energies, in the order in which the acceptors would pin it, are 1.05 eV for Sc on Bi (2−), 2.74 eV for interstitial O (2−), 4.47 eV for the Sc vacancy (3−), 7.82 eV for the Bi vacancy (5−), 1.68 eV for Sc on Bi (−, spin 1/2), 7.56 eV for the Bi vacancy (4−, spin 1/2), 6.33 eV for O on Bi (3−), 6.37 eV for O on Sc (3−), 2.27 eV for interstitial O (−, spin 1/2), 7.37 eV for Sc on O (3−), 5.00 eV for O on Sc (2−, spin 1/2), 5.84 eV for O on Bi (2−, spin 1/2), 5.85 eV for the Sc vacancy (2−, spin 1/2), 5.02 eV for Sc on O (−), 5.11 eV for O on Sc (−) and 5.84 eV for O on Bi (−, spin 1). Where a defect costs more at a greater charge, by these energies it never takes that charge with the Fermi level in the gap. Sc on Bi (2−) has 6 O at 2.08 to 2.16 Å, where Bi had 6 O at 2.06 to 2.13 Å.", "O on Sc (3+), O on Bi (3+), O on Bi (2+), Bi on O (7+) and Bi on O (6+) are left out, since each doesn't hold that charge here, and takes electrons from the valence band or from distant atoms. O on Sc (5−), O on Sc (4−), O on Bi (5−), O on Bi (4−), Sc on O (2−) and Bi on O (−) are left out, since each doesn't hold that charge here, and gives electrons to the conduction band or to distant atoms. Whether a defect holds a charge was tested only in PBEsol or r²SCAN, so a state that is left out might be held with the Fermi level between r²SCAN's band edge and HSE06's. The n-type limit lies beyond r²SCAN's own band edge, so such a state could pin the Fermi level sooner. A hole or an electron in a wide orbital that is made of a band's own states is taken to move with that band's edge from r²SCAN to HSE06. The formation energies above include that change, which is 0.26 eV for interstitial Sc (2+, spin 1/2), 0.26 eV for Bi on Sc (+, spin 1/2), 0.81 eV for the Sc vacancy (2−, spin 1/2) and 0.52 eV for Sc on O (3−).", "The remaining notes are on the crystal's structure and ground state.", "At its size, the gap in r²SCAN is typically 20 to 40% too narrow, by our tests, and can be under half the real one."]}, "run_times": {"this_property": ["Our DFT code, r²SCAN single point (6 atoms, 128 k-points): 5 s on 4 vCPUs (AMD EPYC).", "Our DFT code, HSE06 single point with band energies (6 atoms, 216 k-points, bands at 1 k-point): 31 s on 16 vCPUs (AMD EPYC).", "Our DFT code, r²SCAN single point with band energies (6 atoms, 216 k-points, bands at 4 k-points): 6 s on 4 vCPUs (AMD EPYC).", "Our DFT code, r²SCAN DFPT Γ-point phonons, permittivity and Born charges with their ground state (6 atoms, 512 k-points, further k-points of its own for the field's response): 42 s on 16 vCPUs (AMD EPYC).", "pydefect, finite-size charge corrections, 152 runs: 2 to 3 s each on 4 vCPUs, summing to 5.3 min.", "Its runs, timed or not, include those on the perfect crystal, and any on an element, but not those behind its hull of competing phases."]}}